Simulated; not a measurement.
{"formula": "Ca2TiO4", "space_group": "Pnma", "property": "Seebeck coefficient against doping and temperature", "of": {"carriers": "electrons"}, "method": {"name": "Boltzmann equation at a constant relaxation time, on HSE06's bands with spin–orbit coupling, as our own script fitted them to its levels and r²SCAN's", "program": "The DFT code and BoltzTraP2 26.3.1", "known_error": "In our only tests with gaps over 1 eV in r²SCAN, on three oxides and TiCoSb, whose gaps reach 2.2 eV, it fell short of all 14 measured coefficients, typically by a third. Our checks add no k-points between the lines that a note describes, so a value can occasionally be off by several times what they show, above all where many bands cross near an edge, as in a supercell."}, "notes": ["Each mass is that of one parabolic band with as many electrons and the same conductivity or Seebeck coefficient.", "The values without an axis are for grains of all orientations side by side.", "While one sign of carrier conducts, the coefficient depends on how the relaxation time changes with energy, and not on its length. The second set of values has scattering in proportion to the density of states, which in doped crystals missed measurements by more, nearly always falling short, and sometimes had the wrong sign.", "The highest power factor is sought among the dopings of 10¹⁷ to 10²¹ per cm³ that give the coefficient the carriers' own sign, and leave the Fermi level within 0.5 eV of the gap.", "Doping only moves the Fermi level in the static crystal's bands, which is crude at 10²¹ per cm³. Phonon drag and polarons are left out, and whether the crystal can be so doped or so heated isn't calculated.", "The remaining notes are on the crystal's structure and ground state.", "In a wide-gap oxide of Ti, V, Nb, Ta, Mo or W, the gap in r²SCAN is typically 0 to 15% below the measured edge of absorption, by our tests."], "structure": {"cell": {"a": 11.356, "b": 6.754, "c": 5.39}, "sites": [["Ca", "4a", 0, 0, 0], ["Ca", "4c", 0.2223, 0.25, 0.4929], ["Ti", "4c", 0.4038, 0.25, 0.9351], ["O", "4c", 0.0479, 0.25, 0.7152], ["O", "4c", 0.4071, 0.25, 0.2755], ["O", "8d", 0.1633, 0.5397, 0.2802]], "relaxed_in": "r²SCAN", "starting_structure": "a guess, made by putting other elements into another crystal's structure, and relaxing or resizing it with learned potentials"}, "values": {"net_doping_per_cm3": [1e+18, 1e+19, 1e+20, 1e+21], "seebeck_coefficient_microvolt_per_K": {"300 K": [-482, -287, -113, -33], "600 K": [-572, -375, -188, -59], "900 K": [-629, -431, -239, -84]}, "seebeck_coefficient_with_scattering_by_density_of_states_microvolt_per_K": {"300 K": [-435, -241, -76, -9], "600 K": [-518, -321, -134, -11], "900 K": [-568, -370, -178, -23]}, "seebeck_coefficient_by_axis_microvolt_per_K": {"a": {"300 K": [-484, -288, -114, null], "600 K": [-575, -378, -191, null], "900 K": [-631, -433, -241, null]}, "b": {"300 K": [-482, -286, -112, -38], "600 K": [-570, -373, -186, -68], "900 K": [-629, -431, -240, -91]}, "c": {"300 K": [-480, -285, -113, -29], "600 K": [-571, -374, -187, -54], "900 K": [-626, -428, -236, -78]}}, "conductivity_over_relaxation_time_1e18_per_ohm_m_s": {"300 K": [0.03, 0.3, 2.8, 20], "600 K": [0.027, 0.27, 2.6, 19], "900 K": [0.024, 0.24, 2.3, 17]}, "conductivity_over_relaxation_time_by_axis_1e18_per_ohm_m_s": {"a": {"300 K": [0.03, 0.3, 2.9, null], "600 K": [0.028, 0.28, 2.7, null], "900 K": [0.025, 0.25, 2.4, null]}, "b": {"300 K": [0.029, 0.29, 2.8, 19], "600 K": [0.027, 0.26, 2.5, 18], "900 K": [0.023, 0.23, 2.2, 16]}, "c": {"300 K": [0.03, 0.3, 2.8, 20], "600 K": [0.027, 0.27, 2.6, 18], "900 K": [0.024, 0.24, 2.3, 16]}}, "fermi_level_above_the_conduction_band_bottom_eV": {"300 K": [-0.08, -0.02, 0.08, 0.32], "600 K": [-0.22, -0.1, 0.05, 0.31], "900 K": [-0.38, -0.2, -0.01, 0.28]}, "conductivity_mass_in_electron_masses": {"300 K": [0.95, 0.95, 0.99, 1.4], "600 K": [1.0, 1.0, 1.1, 1.5], "900 K": [1.2, 1.2, 1.2, 1.7]}, "seebeck_mass_in_electron_masses": {"300 K": [0.91, 0.92, 0.9, 1.1], "600 K": [0.92, 0.92, 0.93, 1.0], "900 K": [0.95, 0.95, 0.96, 0.97]}, "highest_power_factor_over_relaxation_time_1e10_W_per_m_K2_s": {"300 K": 3.8, "600 K": 9.8, "900 K": 16}, "doping_at_that_power_factor_per_cm3": {"300 K": 7e+19, "600 K": 2e+20, "900 K": 3e+20}, "seebeck_coefficient_at_that_power_factor_microvolt_per_K": {"300 K": -141, "600 K": -140, "900 K": -154}, "gap_of_these_bands_eV": 5.83}, "ground_state": {"method": "r²SCAN", "program": "dft", "energy_above_hull_meV_per_atom": 0, "magnetic_order": "none"}, "notes_on_the_results": {"notes": ["The bands are r²SCAN's, corrected by a fit to HSE06's own levels at 36 k-points. Near the edges the fit misses a point that is left out of it by about 4 meV, on average.", "The bands have a gap of 5.83 eV, against a gap of 4.76 eV in r²SCAN with spin–orbit coupling.", "Within 0.3 eV of their bottom, the conduction bands have minima at Γ (one valley).", "The sums count the calculated bands' states within 1.2 eV of the band edges, with BoltzTraP2's limit on the Fermi function's argument (fd._FD_XMAX) set to 60. For the second set, our script finds the mean squared velocity at each energy in bins of 0.005 meV, on up to eight randomly shifted k-meshes.", "BoltzTraP2 interpolated the bands from 189 k-points that symmetry leaves distinct, and misses further points near the edges by about 1 meV. The crystal's lattice planes lie up to 11.4 Å apart, so each k-point near a band edge was put on a line of 12 across the zone, at right angles to those planes. As a check, the sums were repeated with lines of half as many, and with a Fourier series that is smoother from one line to the next, each time with other random shifts. That changes the given tables of Seebeck coefficients and conductivities by 5% or less, with a coefficient's size taken as at least 86 μV/K and at most 500. Any that it changes by over 5%, or doesn't give, is null, as is an axis's coefficient wherever its conductivity is. So is any mass or power factor that rests on one, or itself changes by over 10%, or whose best doping isn't settled."]}, "run_times": {"this_property": ["r²SCAN+SOC single point with band energies, 5 runs (28 atoms, 24 k-points): from 16 s (bands at 2 k-points) to 56 s (bands at 44 k-points) on 16 vCPUs (AMD EPYC), summing to 3.2 min.", "Gaussian-process model of a hybrid's correction to the bands, 3 runs: 1 to 2 s each on 4 vCPUs (Intel Xeon), summing to 4 s.", "HSE06+SOC single point with band energies, 5 runs (28 atoms, 12 k-points, bands at 6 k-points, light settings): 82 s to 1.9 min each on 32 vCPUs (AMD EPYC), summing to 8.0 min.", "r²SCAN+SOC single point with band energies, 2 runs (28 atoms, 24 k-points, bands at 58 k-points): 2.4 to 4.0 min each on 16 vCPUs (Intel Xeon).", "BoltzTraP2, band interpolation and Boltzmann transport, 3 runs (28 atoms, 30 bands): from 26 s (100 irreducible k-points) to 30 s (189 irreducible k-points) on 4 vCPUs (Intel Xeon), summing to 85 s.", "BoltzTraP2, band interpolation and search for valleys (28 atoms, 30 bands, 79 irreducible k-points): 2 s on 4 vCPUs (Intel Xeon).", "Together these used 6.9 vCPU-hours."]}}